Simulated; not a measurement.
{"material": "amorphous SiO₂/largely crystalline HfO₂ with an oxide layer of 75% Zr and 25% Sr", "family": "dipole layers between amorphous silica and largely crystalline hafnia", "design": {"dopant": "Sr", "codopant": "Zr", "share": 75}, "added_cations_1e14_per_cm2": {"Sr": 1.81, "Zr": 5.44}, "method": "Learned potentials made this structure. NEP89 quenched the two films, and PET-MAD relaxed them, and then, with every mass set to 25 u, melted the middle of the stack at 5000 K, held it at 3200 K for 4.5 ps, cooled it to 1400 K in 9 ps and then to 100 K, and relaxed it. r²SCAN at 500 eV (PAW, Γ point, dipole correction) then relaxed it for up to 12 steps, towards 0.12 eV/Å. Atoms tagged 0 stayed where the potentials put them, and those tagged 2 moved as one body. The undoped stacks' and crystalline oxides' values were calculated beforehand in the DFT code, with the same PAW files. A threshold shift is the vacuum step of a blank, which is the same stack with a layer of HfO₂, less this stack's.", "check_against_measurements": "This method missed its check: for six elements, differences between mean shifts were 0.32 V off, where 0.25 was allowed and predicting no change gives 0.44. That supports a large change's direction, and not its size. The other quantities are unchecked. Measured with Sr alone, in other stacks: the most negative of five caps of unknown dose (Kirsch et al., Applied Physics Letters, 2008), whose shifts were 0.25 to 0.6 V in size (Sivasubramani et al., VLSI Symposium 2007). No measured shift was compared for Zr.", "limits": "There is no silicon channel, gate metal or fixed charge, and the layer was put at the interface by hand. The potentials have no explicit long-range electrostatics. PET-MAD's energies favour large dipoles more than r²SCAN's do, so it probably exaggerates differences between layers. The slab's free faces can set its gap. The melt's height is fixed by an assumed volume for each oxide, which the added thickness mostly repeats.", "note": "This is one small glass. Its step scatters from glass to glass by 0.6 to 1.2 V, depending on the layer, so only the mean of many is a prediction. A state's shares are as the DFT code divides it among the atoms, and another division would give other shares.", "zero_of_the_shifts": "The blank only adds HfO₂ to HfO₂, which should shift nothing, yet its vacuum step lies 0.26 ± 0.05 V from that of the stack with no layer, for an unknown cause. So the zero of these shifts is unsure by about that much, and those from the blank were mostly more negative than the measured ones.", "threshold_shift_of_all_cells_V": {"mean": -0.429, "standard_error": 0.064, "cells": 127, "mean_from_the_stack_with_no_layer": -0.161}, "r2SCAN": {"vacuum_step_hafnia_less_silica_eV": -0.827, "slab_gap_eV": 4.444, "highest_filled_state_shares": {"Si": 0.0, "O": 0.95, "Hf": 0.05, "Zr": 0.0, "Sr": 0.0}, "lowest_empty_state_shares": {"Si": 0.02, "O": 0.33, "Hf": 0.15, "Zr": 0.5, "Sr": 0.0}, "threshold_shift_V": -1.005, "largest_force_left_eV_per_angstrom": 0.048, "dopants": {"Sr": {"effective_coordination_number": 4.96, "oxygen_bond_angstrom": 2.545, "share_of_its_oxygens_on_Si": 0.78, "share_of_its_oxygens_on_Hf": 0.33}, "Zr": {"effective_coordination_number": 4.97, "oxygen_bond_angstrom": 2.059, "share_of_its_oxygens_on_Si": 0.54, "share_of_its_oxygens_on_Hf": 0.46}}, "Si_O_Si_bridges": 39, "oxygens_on_one_Si": 18, "O_O_bonds": 0}, "structure_from_the_learned_potentials": {"cell_angstrom": [10.5, 10.5, 29.0], "elements": "Si O O O O Si O Si O O O O O O O O Si O O O O Si Si O Si Si Si Si O O O O O O O O O Si O O O Si Si O O O Si O Si Si Si Si O O Si O O O O O O O Si Si O O Si Si O Si O O Hf O O O Hf O O Hf O Hf Hf Hf O O O Hf Hf Hf O O O O O O O O O O O Hf O Hf Hf O O O Hf Hf O Hf O Hf O O O O O Hf Hf O O O O O Hf O O O O Hf Hf O Hf O O O O O O O Hf Hf Zr O Zr Zr Sr O O O O Sr O O O O Zr O O O O Zr Zr O", "tags": "1111100110011010000000000111011101111111110010011001101101101011000000012121111111212112121212121221222211211111112122222122211122122111222212221111111111111111111111", "positions_angstrom": [[2.486, 9.571, 10.857], [5.782, 3.605, 10.864], [7.309, 0.099, 12.382], [1.746, 5.451, 12.076], [3.9, 10.191, 10.278], [8.188, 0.898, 6.695], [1.486, 5.811, 5.046], [4.54, 3.54, 15.004], [2.228, 7.954, 10.893], [5.612, 6.841, 7.043], [10.018, 4.666, 8.306], [8.313, 3.442, 9.961], [0.263, 3.655, 11.029], [2.063, 1.444, 7.666], [8.521, 9.035, 10.447], [3.98, 1.221, 5.718], [5.26, 0.381, 6.288], [0.76, 6.857, 7.362], [5.217, 0.581, 7.889], [10.128, 4.132, 5.799], [8.543, 2.496, 7.022], [6.962, 6.324, 7.841], [1.515, 7.2, 5.955], [6.756, 0.891, 5.883], [4.861, 9.972, 8.997], [2.532, 6.325, 10.904], [9.705, 2.629, 10.359], [8.238, 1.425, 12.714], [9.312, 0.175, 5.721], [2.14, 2.678, 12.727], [7.386, 5.574, 11.398], [4.116, 6.168, 11.207], [3.102, 7.544, 6.169], [6.942, 8.08, 15.173], [4.843, 1.594, 12.367], [2.377, 10.095, 12.385], [6.259, 9.483, 9.596], [7.754, 6.65, 15.177], [1.41, 10.323, 9.898], [10.373, 1.764, 9.136], [6.504, 5.333, 9.035], [5.724, 2.932, 12.333], [1.259, 4.335, 5.76], [4.125, 8.691, 8.304], [1.78, 5.775, 9.541], [7.865, 5.227, 6.976], [2.407, 1.551, 6.036], [8.76, 8.655, 13.089], [1.118, 3.916, 12.439], [0.943, 5.465, 8.183], [9.067, 4.085, 7.054], [7.724, 9.164, 9.017], [7.255, 2.696, 12.771], [0.387, 9.993, 7.585], [7.74, 9.088, 11.903], [8.819, 1.149, 14.18], [1.448, 0.438, 5.34], [9.306, 1.566, 11.522], [5.889, 6.422, 19.964], [7.754, 7.709, 8.274], [7.234, 5.902, 13.858], [8.077, 10.421, 8.04], [7.063, 4.465, 10.286], [3.314, 6.349, 15.15], [0.643, 8.482, 5.403], [5.111, 9.277, 5.964], [0.287, 9.986, 5.962], [4.492, 8.036, 6.847], [2.027, 2.975, 5.302], [0.948, 0.635, 8.586], [1.867, 4.512, 7.263], [5.704, 2.962, 15.964], [8.429, 9.777, 22.415], [1.823, 9.452, 16.421], [4.548, 9.77, 23.902], [6.013, 9.792, 19.923], [2.366, 10.019, 18.23], [3.581, 1.474, 18.062], [2.941, 8.056, 18.758], [2.202, 6.186, 18.651], [8.538, 8.073, 18.352], [4.72, 8.13, 19.746], [0.594, 1.016, 23.512], [2.146, 2.867, 18.73], [7.314, 1.028, 22.132], [8.667, 6.2, 20.188], [6.75, 10.29, 16.326], [5.846, 1.023, 23.526], [7.341, 6.277, 18.502], [3.186, 6.261, 22.421], [3.465, 10.009, 20.214], [1.739, 9.763, 23.94], [8.798, 4.361, 18.233], [4.548, 6.265, 23.903], [3.444, 4.524, 18.392], [1.741, 6.26, 23.94], [3.775, 7.023, 16.56], [6.994, 6.277, 23.954], [1.743, 2.762, 23.939], [0.738, 6.232, 20.062], [4.598, 4.521, 21.938], [0.596, 8.014, 23.517], [4.594, 1.018, 21.94], [0.595, 4.513, 23.516], [7.408, 9.821, 18.46], [3.582, 2.181, 15.102], [4.551, 2.773, 23.895], [0.688, 2.787, 20.13], [10.123, 0.926, 19.744], [10.014, 7.954, 19.74], [1.74, 6.677, 14.966], [4.822, 1.078, 19.843], [7.454, 5.874, 16.524], [10.064, 4.501, 19.805], [9.841, 1.028, 21.928], [6.264, 4.49, 18.425], [9.846, 8.022, 21.933], [4.598, 8.013, 21.943], [9.798, 9.777, 23.886], [5.845, 4.523, 23.528], [8.432, 6.277, 22.421], [3.447, 6.2, 20.319], [7.316, 8.025, 22.135], [6.994, 2.774, 23.948], [6.991, 9.774, 23.945], [8.666, 1.035, 18.348], [4.849, 4.579, 19.864], [4.354, 9.784, 17.472], [2.068, 1.013, 22.124], [9.8, 6.271, 23.894], [8.693, 2.795, 20.31], [8.43, 2.778, 22.417], [3.184, 9.764, 22.423], [0.695, 9.591, 19.522], [4.961, 1.054, 16.45], [0.954, 4.436, 18.106], [9.843, 4.525, 21.932], [2.072, 8.012, 22.131], [7.316, 4.53, 22.137], [2.068, 4.513, 22.126], [3.433, 2.742, 20.31], [9.802, 2.773, 23.888], [5.847, 8.02, 23.53], [3.184, 2.765, 22.418], [8.169, 9.841, 14.829], [9.4, 6.766, 15.089], [5.7, 6.416, 12.498], [3.26, 1.078, 13.348], [10.09, 4.526, 15.991], [6.052, 7.995, 17.983], [8.739, 9.768, 20.245], [4.481, 10.246, 14.883], [4.414, 7.008, 14.12], [9.483, 6.188, 12.594], [0.54, 7.225, 17.763], [5.07, 3.949, 13.464], [6.146, 1.232, 18.229], [6.414, 8.155, 12.007], [7.408, 2.826, 18.754], [5.968, 2.774, 20.228], [1.067, 1.194, 18.235], [0.079, 4.213, 13.626], [9.583, 9.439, 15.974], [0.535, 8.041, 15.985], [5.074, 8.534, 16.039], [3.54, 4.751, 15.338]]}, "structure_after_r2SCAN": {"cell_angstrom": [10.5, 10.5, 29.0], "elements": "Si O O O O Si O Si O O O O O O O O Si O O O O Si Si O Si Si Si Si O O O O O O O O O Si O O O Si Si O O O Si O Si Si Si Si O O Si O O O O O O O Si Si O O Si Si O Si O O Hf O O O Hf O O Hf O Hf Hf Hf O O O Hf Hf Hf O O O O O O O O O O O Hf O Hf Hf O O O Hf Hf O Hf O Hf O O O O O Hf Hf O O O O O Hf O O O O Hf Hf O Hf O O O O O O O Hf Hf Zr O Zr Zr Sr O O O O Sr O O O O Zr O O O O Zr Zr O", "tags": "1111100110011010000000000111011101111111110010011001101101101011000000012121111111212112121212121221222211211111112122222122211122122111222212221111111111111111111111", "positions_angstrom": [[2.491, 9.608, 10.864], [5.73, 3.55, 10.697], [7.278, 0.185, 12.313], [1.757, 5.482, 12.035], [3.906, 10.21, 10.274], [8.188, 0.898, 6.695], [1.486, 5.811, 5.046], [4.566, 3.782, 14.855], [2.236, 7.99, 10.898], [5.612, 6.841, 7.043], [10.018, 4.666, 8.306], [8.294, 3.459, 9.855], [0.231, 3.704, 10.975], [2.063, 1.444, 7.666], [8.56, 9.091, 10.409], [3.98, 1.221, 5.718], [5.26, 0.381, 6.288], [0.76, 6.857, 7.362], [5.217, 0.581, 7.889], [10.128, 4.132, 5.799], [8.543, 2.496, 7.022], [6.962, 6.324, 7.841], [1.515, 7.2, 5.955], [6.756, 0.891, 5.883], [4.861, 9.972, 8.997], [2.544, 6.363, 10.881], [9.693, 2.675, 10.279], [8.188, 1.535, 12.603], [9.312, 0.175, 5.721], [2.059, 2.743, 12.731], [7.338, 5.491, 11.401], [4.132, 6.211, 11.156], [3.102, 7.544, 6.169], [6.962, 8.341, 15.047], [4.74, 1.7, 12.337], [2.365, 10.155, 12.378], [6.26, 9.473, 9.58], [7.799, 6.924, 15.075], [1.412, 10.34, 9.896], [10.381, 1.788, 9.088], [6.482, 5.365, 9.028], [5.645, 3.007, 12.214], [1.259, 4.335, 5.76], [4.125, 8.691, 8.304], [1.784, 5.812, 9.522], [7.865, 5.227, 6.976], [2.407, 1.551, 6.036], [8.843, 8.838, 13.035], [1.068, 3.984, 12.396], [0.943, 5.465, 8.183], [9.067, 4.085, 7.054], [7.727, 9.167, 9.005], [7.175, 2.776, 12.667], [0.387, 9.993, 7.585], [7.785, 9.188, 11.865], [8.828, 1.339, 14.052], [1.448, 0.438, 5.34], [9.26, 1.612, 11.419], [5.947, 6.818, 19.851], [7.754, 7.709, 8.274], [7.275, 6.097, 13.808], [8.077, 10.421, 8.04], [7.029, 4.439, 10.232], [3.34, 6.596, 15.037], [0.643, 8.482, 5.403], [5.111, 9.277, 5.964], [0.287, 9.986, 5.962], [4.492, 8.036, 6.847], [2.027, 2.975, 5.302], [0.948, 0.635, 8.586], [1.867, 4.512, 7.263], [5.776, 3.255, 15.782], [8.493, 10.186, 22.262], [1.879, 9.797, 16.245], [4.612, 10.179, 23.748], [6.064, 10.17, 19.771], [2.397, 10.396, 18.068], [3.632, 1.827, 17.911], [2.97, 8.451, 18.626], [2.271, 6.576, 18.487], [8.568, 8.46, 18.232], [4.755, 8.52, 19.607], [0.659, 1.425, 23.359], [2.209, 3.253, 18.576], [7.378, 1.437, 21.978], [8.739, 6.594, 20.043], [6.794, 10.577, 16.21], [5.91, 1.432, 23.372], [7.387, 6.667, 18.4], [3.25, 6.67, 22.268], [3.514, 10.406, 20.06], [1.804, 10.172, 23.786], [8.855, 4.732, 18.11], [4.613, 6.674, 23.749], [3.504, 4.907, 18.249], [1.805, 6.67, 23.786], [3.747, 7.302, 16.454], [7.058, 6.686, 23.8], [1.808, 3.171, 23.785], [0.806, 6.634, 19.91], [4.663, 4.93, 21.784], [0.661, 8.423, 23.363], [4.659, 1.427, 21.787], [0.66, 4.923, 23.362], [7.481, 10.218, 18.342], [3.622, 2.431, 15.014], [4.616, 3.182, 23.741], [0.768, 3.187, 19.98], [10.177, 1.335, 19.594], [10.08, 8.343, 19.591], [1.777, 6.933, 14.808], [4.873, 1.466, 19.698], [7.5, 6.207, 16.444], [10.137, 4.899, 19.662], [9.906, 1.437, 21.775], [6.315, 4.88, 18.302], [9.91, 8.431, 21.779], [4.663, 8.422, 21.79], [9.863, 10.186, 23.733], [5.909, 4.932, 23.374], [8.496, 6.686, 22.268], [3.508, 6.601, 20.153], [7.381, 8.434, 21.982], [7.059, 3.184, 23.794], [7.055, 10.184, 23.791], [8.725, 1.423, 18.189], [4.903, 4.97, 19.721], [4.397, 10.117, 17.35], [2.132, 1.422, 21.971], [9.864, 6.68, 23.741], [8.769, 3.175, 20.157], [8.494, 3.187, 22.263], [3.249, 10.173, 22.269], [0.741, 9.989, 19.368], [5.028, 1.354, 16.335], [1.011, 4.828, 17.955], [9.907, 4.934, 21.778], [2.136, 8.421, 21.978], [7.38, 4.939, 21.983], [2.132, 4.922, 21.972], [3.498, 3.133, 20.15], [9.866, 3.182, 23.735], [5.912, 8.43, 23.376], [3.248, 3.174, 22.264], [8.212, 10.064, 14.757], [9.443, 7.029, 14.968], [5.72, 6.484, 12.448], [3.206, 1.153, 13.381], [10.076, 4.778, 15.894], [6.063, 8.325, 17.837], [8.798, 10.185, 20.092], [4.499, 10.488, 14.792], [4.472, 7.211, 14.024], [9.47, 6.319, 12.498], [0.586, 7.612, 17.617], [5.056, 4.14, 13.282], [6.202, 1.602, 18.081], [6.516, 8.186, 11.936], [7.457, 3.214, 18.619], [6.034, 3.154, 20.083], [1.111, 1.587, 18.078], [0.009, 4.349, 13.544], [9.635, 9.71, 15.904], [0.608, 8.35, 15.824], [5.108, 8.798, 15.962], [3.582, 4.999, 15.213]]}, "run_times": ["melt and quench of 2 cells with the learned potential PET-MAD, 64 runs (166 atoms): 2,000 to 5,212 s each on 4 vCPUs (AMD EPYC, Intel Xeon).", "r²SCAN relaxation, 128 runs (166 atoms): 101 to 847 s each on 16 vCPUs (AMD EPYC, Intel Xeon).", "HSE06 single point, 4 runs (166 atoms): 490 to 643 s each on 16 vCPUs (AMD EPYC)."]}